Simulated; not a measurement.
{"step": "SiF2I* → SiF2* + I*", "face": "tetragonal MoSi₂(112)", "about": "Part of a network of reactions for the thermal atomic layer deposition of MoSi2 on itself. The slab was cut from the crystal at rev-vdW-DF2's lattice (a = 3.215, c = 7.867 Å), and is 8.3 Å thick, with its lowest 57% of atoms held and Si outermost. In rev-vdW-DF2 it had the lowest surface energy of 19 endings of 9 low-index faces that aren't polar, each in its smallest cell, at chemical potentials midway between those of the film's equilibria with its two neighbouring solids. In rev-vdW-DF2's tests of this slab with Cl, CO and an adatom, a finer k-mesh than the energies' moved an energy of adsorption by up to 0.02 eV (1.8%), a wider cell (where the site was the same) by 0.03 eV (2.3%), and more held layers by 0.09 eV (7.4%), where the percentages are of those energies' mean size. Its outer atoms shift off their symmetric places, in patterns that lie within 0.02 eV a cell of one another. The film is taken to be this form of the crystal, though it may grow in another, or be amorphous.", "method": "Plane-wave PAW DFT in our DFT code. rev-vdW-DF2 made the structures and vibrations, from starts that learned potentials proposed, and r²SCAN+rVV10, optB88-vdW and RPBE are single points on those structures. optB88-vdW is close kin to rev-vdW-DF2, so their agreement shows little, and RPBE has no dispersion, so it binds large fragments too weakly. A star marks what is adsorbed. Each fragment is alone in its cell on a clean face, where a film that grows is crowded and rough. Energies are electronic, with no zero-point energy unless they say so. The slab is Mo24Si60, with its lowest 48 atoms held, in a cell of 1.24 nm² by 25 Å, with a dipole correction. Its k-mesh is 2×2 shifted for structures and 3×3 for energies, which are extrapolated from a Gaussian smearing of 0.2 eV. Each energy had a search for lower electronic states. rev-vdW-DF2's also tested for a magnet, and the other methods have spin only where it found one. Wavenumbers are with the slab held still, so by the reduced mass the stretch of a bond to one of its atoms is too low, by up to about half where that atom is much the lighter. Reactants and products are each at their lowest found, and apart, from runs that aren't among those timed here. Atoms count as bonded within 1.22 times the sum of their covalent radii plus 0.1 Å, and hollows of different stacking aren't told apart.", "search": "The learned potential PET-MAD began 18 scans and 40 guesses with the bonds half made, and refined the lowest, which it also tried at 24 other places. Another learned potential climbed from 32 copies of the lowest tops. DFT tried 2 of the lowest paths, and a lower one may exist. Moves between sites and conformers are taken to be faster than the step. One calculator jumped between all these structures, which is the likely cause of any warning on its trajectory's energy.", "known_errors": ["Against 15 barriers of small molecules on Ru, Rh, Ir and NiAl, derived from measurements (three are those of functionals that match molecular beams, one of them RPBE), the mean absolute error was 0.41 eV (46% of the mean size) in rev-vdW-DF2, 0.50 (55%) in r²SCAN+rVV10, 0.35 (39%) in optB88-vdW and 0.16 (18%) in RPBE. On average rev-vdW-DF2 put the 7 from the gas 0.56 eV (77%) too low, the 5 splittings on the surface 0.29 eV (31%) too low and the 3 recombinations 0.28 eV (22%) too high. In rev-vdW-DF2, 29 differences between them of over 0.2 eV (0.87 on average) were 58% off, and 86% had the right sign. So rev-vdW-DF2 missed our pass mark (0.2 eV and 25%, with differences under 50% off and 85% right in sign). RPBE met it. Trends between faces are barely tested. No measured case had a halogen, a precursor or a large ligand, or was on Mo or a silicide.", "A random 162 steps were searched again on PET-MAD alone, about three times as hard and from another seed. In rev-vdW-DF2 its top was over 0.1 eV lower (about 14% of a typical barrier) in 24, and that much higher in 11. Only 10 of the lower ones were converged saddles that lead to the products, and those were at most 0.5 eV lower.", "As a test of the program alone, VASP made r²SCAN+rVV10 single points on the same structures for 1099 steps of smaller fragments without spin. Its barriers differed from our DFT code's by a mean 0.004 eV (0.6% of their mean size), and by at most 0.03."], "outcome": "The top is a saddle that was converged on DFT's forces, with a negative curvature along its mode. DFT relaxations from its two sides gave the structures before and after it. Those could stop at 0.05 eV/Å, so either may be a shelf and no true minimum. The Si–I distance is already 3.40 Å in the minimum before this saddle, which is past what counts as a bond. DFT also followed that first stretch, and its top lies 0.48 eV lower in rev-vdW-DF2, though that is no converged saddle.", "top_above_the_reactants_eV": {"r²SCAN+rVV10": 0.64, "optB88-vdW": 0.68, "RPBE": 0.82}, "reaction_energy_eV": {"rev-vdW-DF2": -0.29, "r²SCAN+rVV10": -0.35, "optB88-vdW": -0.24, "RPBE": -0.17, "range": "0.18 eV, 69% of their mean size (0.11 eV without RPBE)", "signs": "agree"}, "rates": {"about": "By transition-state theory, at kT/h over the highest in free energy of the top and the two sides, with no tunnelling, diffusion or count of equivalent paths. Where two fragments meet, a constant is per site, and is to be multiplied by both coverages. The adsorbate's atoms vibrate harmonically on a rigid slab, with imaginary modes and those under 50 cm⁻¹ raised to that, which understates the entropy of what is loosely bound.", "°C": [200, 300, 400], "forward": {"rev-vdW-DF2_zero_point_change_to_the_top_eV": -0.03, "rev-vdW-DF2_prefactor_over_the_top_at_300_°C_per_s": "1.5e+12", "log10_rate_constant_per_s": {"rev-vdW-DF2": [6.1, 7.2, 8.0], "r²SCAN+rVV10": [5.6, 6.8, 7.6], "optB88-vdW": [5.2, 6.5, 7.3], "RPBE": [3.7, 5.2, 6.3], "range": [2.4, 2.0, 1.7], "range_without_RPBE": [0.9, 0.7, 0.7]}}, "backward": {"rev-vdW-DF2_zero_point_change_to_the_top_eV": -0.02, "rev-vdW-DF2_prefactor_over_the_top_at_300_°C_per_s": "2.0e+12", "log10_rate_constant_per_s": {"rev-vdW-DF2": [3.1, 4.7, 5.8], "r²SCAN+rVV10": [1.9, 3.8, 5.1], "optB88-vdW": [2.7, 4.4, 5.6], "RPBE": [1.9, 3.8, 5.1], "range": [1.2, 0.9, 0.7], "range_without_RPBE": [1.2, 0.9, 0.7]}}}, "in_rev-vdW-DF2": {"apart": {"SiF2I*": "Si to 1 Si", "SiF2*": "Si to 1 Mo and 1 Si", "I*": "I to 1 Si"}, "along_the_path": {"before": {"eV_against_the_top_on_the_structures_mesh": -0.49, "parting_Si2–I4_Å": 3.4, "bonded": "Si to 1 Mo and 2 Si; I to 1 Si"}, "top": {"eV_against_the_top_on_the_structures_mesh": 0.0, "parting_Si2–I4_Å": 3.79, "bonded": "F to 1 Si; Si to 1 Mo and 2 Si; I to 1 Si"}, "after": {"eV_against_the_top_on_the_structures_mesh": -0.78, "parting_Si2–I4_Å": 4.18, "bonded": "F to 1 Si; Si to 1 Mo and 3 Si; I to 1 Si"}}, "at_the_top": {"bonds_to_the_slab_Å": {"F1–Si(s)": [1.7], "Si2–Si(s)": [2.27, 2.71], "Si2–Mo(s)": [2.37], "I4–Si(s)": [2.53]}, "own_bonds_Å": {"Si2–F3": 1.59}, "bader_charge_e": -1.17, "bader_charges_e": {"F1": -0.87, "Si2": 0.97, "F3": -0.85, "I4": -0.43}, "work_function_eV": {"clean": 4.58, "with_it": 4.97}, "d_band_centre_of_the_bonded_atoms_when_clean_eV": -0.28, "largest_move_of_a_slab_atom_Å": 0.57, "wavenumbers_cm-1": "99i 28 46 109 132 140 147 205 271 304 523 884", "structure_Å": "F1 0.00 0.00 1.74; Si2 -2.16 -0.49 0.97; F3 -2.55 -0.44 2.52; I4 -3.29 -3.69 2.64; Si(s) 0.37 -0.14 0.09; Mo(s) -1.72 -1.58 -1.08; Si(s) -2.70 1.26 -0.38; Si(s) -3.24 -3.24 0.15"}}, "notes": ["Past the top further bonds part, to give SiF* + F* + I*, so the path doesn't end at the equation's products, and any backward rate follows only from detailed balance."], "run_times": ["a search for a fragment's poses with the learned potential PET-MAD (88 atoms): 473 s on 16 vCPUs (Intel Xeon).", "a search for a step's saddles with the learned potential PET-MAD (88 atoms): 910 s on 16 vCPUs (AMD EPYC).", "rev-vdW-DF2 search for a saddle and its ends in our DFT code, with the learned potential PET-MAD choosing the steps, 3 runs (88 atoms): 136 to 1,271 s each on 16 vCPUs (AMD EPYC, Intel Xeon).", "rev-vdW-DF2 relaxation of a slab in our DFT code (84 atoms): 23 s on 16 vCPUs (AMD EPYC).", "rev-vdW-DF2 single point on a slab in our DFT code, with a search for lower electronic states, 3 runs (84 to 88 atoms): 16 to 211 s each on 16 vCPUs (AMD EPYC).", "r²SCAN+rVV10 single point on a slab in our DFT code, with a search for lower electronic states, 2 runs (84 to 88 atoms): 92 to 97 s each on 16 vCPUs (AMD EPYC).", "optB88-vdW single point on a slab in our DFT code, with a search for lower electronic states, 2 runs (84 to 88 atoms): 29 to 127 s each on 16 vCPUs (AMD EPYC, Intel Xeon).", "RPBE single point on a slab in our DFT code, with a search for lower electronic states, 2 runs (84 to 88 atoms): 23 to 41 s each on 16 vCPUs (AMD EPYC).", "searches for saddles and their ends with a learned potential, and not DFT (88 atoms): 16 s on one shared H100.", "rev-vdW-DF2 force constants of an adsorbate by finite differences in our DFT code (88 atoms): 252 s on 16 vCPUs (AMD EPYC)."]}